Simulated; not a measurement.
{"formula": "ScMgZr", "space_group": "P4/nmm", "property": "plasma frequency and Fermi velocity", "method": {"name": "r²SCAN", "program": "The DFT code and BoltzTraP2 26.3.1", "known_error": "In our tests on 28 metals, its plasma frequencies missed the measured ones by 13% in the median and were mostly too high, most of all in the magnets Fe and FeSn, at 1.7 and 2.6 times the measured."}, "notes": ["BoltzTraP2 interpolated the bands from 360 irreducible k-points. The sums over the Fermi surface are at 300 K, without spin–orbit coupling. The plasma frequency is Drude's, unscreened. All electrons are taken to have one mean free path λ, which isn't calculated. Correlations that make electrons heavier are left out."], "caution": "The crystal's structure or ground state is in some doubt; see the notes after the results.", "structure": {"origin_choice": 2, "cell": {"a": 3.236, "c": 13.414}, "sites": [["Sc", "2c", 0.25, 0.25, 0.2489], ["Mg", "2c", 0.25, 0.25, 0.579], ["Zr", "2c", 0.25, 0.25, 0.9144]], "relaxed_in": "r²SCAN", "starting_structure": "a calculated one from the Alexandria database"}, "values": {"plasma_frequency_eV": 3.2, "rms_fermi_velocity_1e5_m_per_s": 3.72, "resistivity_times_mean_free_path_1e-16_ohm_m2": 19.2, "lowest_plasma_frequency_eV": 1.85, "highest_plasma_frequency_eV": 3.69, "resistivity_times_mean_free_path_along_best_axis_1e-16_ohm_m2": 14.4, "resistivity_times_mean_free_path_along_worst_axis_1e-16_ohm_m2": 57.6}, "ground_state": {"method": "r²SCAN", "program": "dft", "energy_above_hull_meV_per_atom": 19, "magnetic_order": "none"}, "notes_on_the_results": {"notes": ["The plasma frequency is 3.69 eV in the ab plane and 1.85 along c, with a root mean square of 3.20. On their own k-mesh, these sums have 0.66 states per eV and atom at the Fermi level.", "The resistivity times λ is 14.4 × 10⁻¹⁶ Ω m² in the ab plane and 57.6 along c, with a harmonic mean of 19.2.", "The remaining notes are on the crystal's structure and ground state.", "Another structure of this formula, one from Alexandria in space group I4mm, lies 10 meV per atom below the crystal."]}, "run_times": {"this_property": ["r²SCAN single point with band energies, 2 runs (6 atoms, 288 k-points): 7 s (bands at 70 k-points) and 14 s (bands at 156 k-points) on 4 vCPUs (AMD EPYC).", "r²SCAN single point with band energies, 3 runs (6 atoms, 288 k-points): from 8 s (bands at 360 k-points) to 10 s (bands at 320 k-points) on 16 vCPUs, summing to 27 s.", "BoltzTraP2, band interpolation and Boltzmann transport, 3 runs (6 atoms, 6 bands): from 2 s (70 irreducible k-points) to 4 s (360 irreducible k-points) on 4 vCPUs (AMD EPYC), summing to 9 s.", "Together these used 9.2 vCPU-minutes."]}}